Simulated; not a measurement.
{"title": "an adsorbed PdBr taking Br from the terrace, and leaving as PdBr₂, on Pd(111) with 4 Br on the cell's terrace", "sort": "a metal adatom's uptake of a ligand, and its desorption", "process": "chemical etching, by neutral molecules or atoms in a vacuum, with no ions, light or solvent", "equation": "*PdBr + *Br → PdBr₂(g)", "notation": "A star marks an atom or group that is bound to the metal, and (g) one molecule in the gas. The adatom is written with every ligand that touches it, whether or not that also touches the terrace.", "surface": "Pd(111), with one Pd adatom as *PdBr, and 4 further Br on the terrace in each cell (3.8 per nm²). A learned potential relaxed 240 arrangements, and DFT 3 of the lowest that have just those ligands on the adatom, a further Br near it and a whole terrace. The lowest that kept those ligands and the terrace in DFT is used, and another form may be lower.", "series": [{"series": "A metal's adatom takes a ligand from the terrace and desorbs (the element that it takes: Br; the atoms of that element that it already has: 1; its other ligands, which are O atoms: 0; the atoms of that element on the cell's terrace: 4)", "what_changes": "the metal and its face", "here": "Pd on Pd(111)"}, {"series": "A metal's adatom takes a ligand from the terrace and desorbs (the metal and its face: Pd on Pd(111); the atoms of that element that it already has: 1; its other ligands, which are O atoms: 0; the atoms of that element on the cell's terrace: 4)", "what_changes": "the element that it takes", "here": "Br"}, {"series": "A metal's adatom takes a ligand from the terrace and desorbs (the metal and its face: Pd on Pd(111); the element that it takes: Br; the atoms of that element that it already has: 1; its other ligands, which are O atoms: 0)", "what_changes": "the atoms of that element on the cell's terrace", "here": 4}], "method": {"slab": "The slab was cut from the bulk crystal, with 4 atomic layers. The lowest 2 are held at the bulk's places. For this record DFT relaxed all but the 32 held atoms of the slab's 70 (Pd₆₅Br₅), in a periodic cell of 11.00 by 11.00 Å at 120° (1.05 nm²) that is 22.5 Å high.", "dft": "Plane-wave PAW DFT, with a cutoff of 510 eV (around which the plane waves fade out), a 3×3 mesh of k-points shifted from Γ by 0.5 and 0.5 of a step, Gaussian smearing of 0.2 eV and a dipole correction. Each gas is one molecule in a box, at the same cutoff. Structures were converged on r²SCAN+rVV10's own forces, to 0.03 eV/Å unless a doubt says otherwise, by our optimiser, in which a learned potential only chooses the next point. Each energy is then a single point with a search for lower electronic states, magnetic ones included. That search keeps the metal's magnetic order.", "search": "Paths were searched with the potential PET-MAD (PET-MAD-S 1.6, learned from r²SCAN without spin), with D3(BJ) added. From 6 choices of reacting atoms it relaxed 393 poses with the bonds half made, tried to climb from 29 of them to saddles, and drove the bonds from 40 other starts, and found 41 paths, repeats included. The choices were of these sorts: with Br pulled along the terrace; with Br pulled off the terrace. 6 of the lowest paths were then tried in DFT. The record gives the lowest, preferring those without side reactions. Each saddle has a negative curvature in DFT, and was followed down on both sides. A lower path, or another reaction altogether, may exist. Beside those counts, a second search from 59 new starts, with another learned potential, offered DFT two further paths.", "zero_point_terms": "They are harmonic, from the vibrations of 9 atoms at and around the reacting bonds, with all the others held.", "warnings": "The optimiser's points go through the program's interface for dynamics, which can warn of a trajectory's energy whenever the search jumps to an unrelated structure. A real change of electronic state at a given structure shows against its single point, and is then listed as a doubt."}, "known_errors": ["This sort of step hasn't been checked against measurements. In a related check of 14 measured bonds of H, O, Cl and I atoms to metals, r²SCAN+rVV10 overbound by a mean 12% (28% in the four with a halogen), where RPBE erred by 5%.", "In 25 such steps whose site and path were searched again, from other seeds and harder, the barrier moved by a mean 0.09 eV (16%). It fell by 0.1 to 0.2 eV in four, and rose by 0.1 to 0.5 eV in six. ", "Energies are electronic ones, extrapolated to no smearing, with no zero-point, thermal or entropy terms and no spin–orbit coupling. They hold for this slab and coverage, and the slab's size wasn't varied for this case.", "The adatom stands for one that a step edge, an ion or earlier etching has supplied, and the cost of making it isn't included. Real metals often etch through a thicker reacted layer, or as dimers and trimers, which weren't calculated."], "doubts": ["The leaving molecule has an open shell, for which semilocal DFT without spin–orbit coupling is less sure. That bears only on the energies to the gas.", "Some of these results are doubtful; see the notes after them."], "reacting_bonds": {"mechanism_searched": "The adatom binds one more Br, which may also stay bound to the terrace. The path ends at the adsorbed PdBr₂, if that has a minimum, and the desorption is then given only as an energy.", "bonds_to_form": ["Pd65–Br68"], "bonds_free_to_break_or_stay": ["Pd54–Br68", "Pd50–Br68", "Pd55–Br68"]}, "outcome": "One saddle was found on the path. The step's largest rise is from the path's end to the products apart. The barrier's saddle is that of the approach across the terrace, with the new bond's atoms still 3.7 Å apart. At the path's end the new ligand is on 3 terrace atoms.", "values": [{"quantity": "barrier", "definition": "The energy of the saddle less that of the surface before the step.", "eV": {"r²SCAN+rVV10": 0.04, "rev-vdW-DF2": 0.03, "RPBE": 0.01}, "agreement": "The slab's 2 methods with dispersion span 0.01 eV.", "zero_point_term_to_add_eV": {"r²SCAN+rVV10": 0.0}}, {"quantity": "reverse barrier", "definition": "The energy of the saddle less that of the path's end.", "eV": {"r²SCAN+rVV10": 0.44, "rev-vdW-DF2": 0.37, "RPBE": 0.35}, "agreement": "The slab's 2 methods with dispersion span 0.07 eV, or 16% of r²SCAN+rVV10's value.", "zero_point_term_to_add_eV": {"r²SCAN+rVV10": 0.0}}, {"quantity": "largest rise", "definition": "Each method's own largest rise from one state to a later one, between the reactants and the products, among the states that it calculated. In r²SCAN+rVV10 it's from the path's end to the products apart.", "eV": {"r²SCAN+rVV10": 4.11, "rev-vdW-DF2": 3.65, "RPBE": 1.98}, "agreement": "The slab's 2 methods with dispersion span 0.46 eV, or 11% of r²SCAN+rVV10's value.", "zero_point_term_to_add_eV": {"r²SCAN+rVV10": -0.02}}, {"quantity": "reaction energy", "definition": "The energy of the products apart less that of the surface before the step. It's negative where the step releases energy. The surface after is the lowest of 3 relaxed forms.", "eV": {"r²SCAN+rVV10": 3.71, "rev-vdW-DF2": 3.31, "RPBE": 1.63}, "agreement": "The slab's 2 methods with dispersion agree on the sign, and span 0.40 eV, or 11% of r²SCAN+rVV10's value. RPBE, without dispersion, has the same sign as r²SCAN+rVV10.", "zero_point_term_to_add_eV": {"r²SCAN+rVV10": -0.02}}, {"quantity": "reaction energy before anything leaves", "definition": "The energy of the path's end less that of the surface before the step. The path's end may not be the adsorbed product's lowest form.", "eV": {"r²SCAN+rVV10": -0.4, "rev-vdW-DF2": -0.34, "RPBE": -0.35}, "zero_point_term_to_add_eV": {"r²SCAN+rVV10": 0.0}}, {"quantity": "desorption energy of what leaves", "definition": "The energy of the products apart less that of the path's end. It includes the surface's relaxation afterwards, and no barrier to it was searched for. The path's end may not be the adsorbed product's lowest form.", "eV": {"r²SCAN+rVV10": 4.11, "rev-vdW-DF2": 3.65, "RPBE": 1.98}, "agreement": "The slab's 2 methods with dispersion agree on the sign, and span 0.46 eV, or 11% of r²SCAN+rVV10's value. RPBE, without dispersion, has the same sign as r²SCAN+rVV10.", "zero_point_term_to_add_eV": {"r²SCAN+rVV10": -0.02}}, {"quantity": "reaction energy to the lowest adsorbed product found", "definition": "The energy of the lowest adsorbed product of a separate search, to which no path was calculated, less that of the surface before the step. In it the adatom is on 2 terrace atoms, and has Br at 2.43 Å (on 1 terrace atom) and Br at 2.46 Å (on 2 terrace atoms).", "eV": {"r²SCAN+rVV10": -0.53, "rev-vdW-DF2": -0.41, "RPBE": -0.45}}, {"quantity": "desorption energy from the lowest adsorbed product found", "definition": "The energy of the products apart less that of this adsorbed product. No barrier to it was searched for.", "eV": {"r²SCAN+rVV10": 4.24, "rev-vdW-DF2": 3.72, "RPBE": 2.09}, "agreement": "The slab's 2 methods with dispersion agree on the sign, and span 0.52 eV, or 12% of r²SCAN+rVV10's value. RPBE, without dispersion, has the same sign as r²SCAN+rVV10."}], "rate_constants": {"about": "log₁₀ of rates in s⁻¹ over one saddle at one site, by harmonic transition-state theory. Each takes its method's energies, and r²SCAN+rVV10's quantum vibrations of the atoms that the zero-point terms cover, with those under 50 cm⁻¹ raised to that. The spread is that of the methods with dispersion. It isn't the whole error, since tunnelling, other paths, anharmonic motion and the other atoms' entropy are left out. None is given where a barrier is too low for the theory, or from a molecule that the method binds by under 3kT. They haven't been checked against measurements, and aren't rates of growth or etching.", "tables": [{"of": "From the surface before the step over the saddle. The products lie above this saddle, so the whole step can be far slower.", "rates": [{"celsius": 25, "log10_per_second": {"r²SCAN+rVV10": 11.6, "rev-vdW-DF2": null, "RPBE": null}}, {"celsius": 250, "log10_per_second": {"r²SCAN+rVV10": 11.8, "rev-vdW-DF2": null, "RPBE": null}}, {"celsius": 600, "log10_per_second": {"r²SCAN+rVV10": 12.0, "rev-vdW-DF2": null, "RPBE": null}}]}, {"of": "Backwards from the path's end over the saddle.", "rates": [{"celsius": 25, "log10_per_second": {"r²SCAN+rVV10": 5.0, "rev-vdW-DF2": 6.2, "RPBE": 6.5}, "spread_in_decades": 1.2}, {"celsius": 250, "log10_per_second": {"r²SCAN+rVV10": 8.2, "rev-vdW-DF2": 8.9, "RPBE": 9.1}, "spread_in_decades": 0.7}, {"celsius": 600, "log10_per_second": {"r²SCAN+rVV10": 9.9, "rev-vdW-DF2": 10.3, "RPBE": 10.4}, "spread_in_decades": 0.4}]}]}, "notes": ["In the surface after the step the other adsorbed Br atoms are in the lowest arrangement that was relaxed for this record, so the energies to the gas include their rearranging.", "In rev-vdW-DF2 the atoms' moments differ much from r²SCAN+rVV10's in the surface before the step, the saddle, the path's end and the surface after the step.", "In RPBE the atoms' moments differ much from r²SCAN+rVV10's in the surface before the step, the saddle, the path's end and the surface after the step."], "states": {"about": "All of these are r²SCAN+rVV10's, unless a key names another method. An atom's number is its place in the cell, and a bonded neighbour is any atom within about 1.3 times the sum of the covalent radii, which at a saddle can be a mere contact. Energies count from the surface before the step, with any arriving gas far away. An imaginary wavenumber is from DFT's curvature along a direction that the optimiser's model gave, so its size is a lower limit. Atoms' moments are Hirshfeld's. Where a molecule has no bound empty level, its LUMO is a state of its box. A d band's centre is taken from 10 eV below the Fermi level to 5 eV above. The dipole is the whole cell's, and is positive where its positive end is on top.", "in_order": [{"state": "the surface before the step", "is": "a minimum", "energy_eV": 0.0, "lengths_Å": {"Pd65–Br68": 4.27, "Pd54–Br68": 2.56, "Pd50–Br68": 2.59, "Pd55–Br68": 2.61}, "bonded_neighbours_Å": {"Pd50": "Br68 2.59, 9 Pd at 2.71 to 2.78", "Pd54": "Br68 2.56, 9 Pd at 2.69 to 2.83", "Pd55": "Br68 2.61, 9 Pd at 2.72 to 2.81", "Pd65": "Br66 2.46, Pd53 2.57, Pd52 2.59, Pd49 2.66", "Br68": "Pd54 2.56, Pd50 2.59, Pd55 2.61"}, "bader_charges_e": {"Pd50": 0.08, "Pd54": 0.07, "Pd55": 0.08, "Pd65": 0.18, "Br68": -0.29}, "moments_muB": {"cell": 26.53, "Pd50": 0.42, "Pd54": 0.37, "Pd55": 0.42, "Pd65": 0.42, "Br68": 0.14}, "work_function_eV": 5.39, "d_band_centres_from_the_fermi_level_eV": {"Pd50": -2.17, "Pd54": -2.2, "Pd55": -2.15, "Pd65": -1.71}, "cell's_moment_by_method_muB": {"r²SCAN+rVV10": 26.5, "rev-vdW-DF2": 0.0, "RPBE": 0.0}, "dipole_e_Å": -0.07}, {"state": "the path's start", "is": "a minimum", "energy_eV": 0.0, "lengths_Å": {"Pd65–Br68": 4.27, "Pd54–Br68": 2.56, "Pd50–Br68": 2.58, "Pd55–Br68": 2.61}}, {"state": "the saddle", "is": "a saddle", "energy_eV": 0.04, "lengths_Å": {"Pd65–Br68": 3.71, "Pd54–Br68": 2.51, "Pd50–Br68": 2.55, "Pd55–Br68": 3.01}, "angles_deg": {"Pd54–Br68–Pd65": 71, "Pd50–Br68–Pd65": 97, "Pd55–Br68–Pd65": 130}, "imaginary_wavenumber_per_cm": 44, "bonded_neighbours_Å": {"Pd50": "Br68 2.55, 9 Pd at 2.73 to 2.79", "Pd54": "Br68 2.51, 9 Pd at 2.70 to 2.81", "Pd55": "9 Pd at 2.72 to 2.78", "Pd65": "Br66 2.46, Pd53 2.57, Pd52 2.61, Pd49 2.66", "Br68": "Pd54 2.51, Pd50 2.55"}, "bader_charges_e": {"Pd50": 0.08, "Pd54": 0.08, "Pd55": 0.05, "Pd65": 0.19, "Br68": -0.31}, "moments_muB": {"cell": 26.36, "Pd50": 0.4, "Pd54": 0.36, "Pd55": 0.41, "Pd65": 0.41, "Br68": 0.11}, "work_function_eV": 5.41, "dipole_e_Å": -0.08}, {"state": "the path's end", "is": "a minimum", "energy_eV": -0.4, "lengths_Å": {"Pd65–Br68": 2.5, "Pd54–Br68": 2.62, "Pd50–Br68": 2.83, "Pd55–Br68": 3.97}, "bonded_neighbours_Å": {"Pd50": "9 Pd at 2.73 to 2.79, Br68 2.83", "Pd54": "Br68 2.62, 9 Pd at 2.68 to 2.80", "Pd55": "9 Pd at 2.71 to 2.78", "Pd65": "Br66 2.43, Br68 2.50, Pd53 2.58, Pd49 2.79, Pd52 2.81", "Br68": "Pd65 2.50, Pd54 2.62, Pd49 2.64, Pd50 2.83"}, "bader_charges_e": {"Pd50": 0.05, "Pd54": 0.06, "Pd55": 0.01, "Pd65": 0.2, "Br68": -0.29}, "moments_muB": {"cell": 26.45, "Pd50": 0.38, "Pd54": 0.38, "Pd55": 0.42, "Pd65": 0.29, "Br68": 0.08}, "work_function_eV": 5.36, "dipole_e_Å": -0.05, "other_bonds_since_the_reactants": "Pd49–Br68 formed"}, {"state": "the surface after the step", "is": "a minimum", "bonded_neighbours_Å": {"Pd50": "Br69 2.55, 9 Pd at 2.68 to 2.86", "Pd54": "9 Pd at 2.69 to 2.76", "Pd55": "Br70 2.55, 9 Pd at 2.68 to 2.86"}, "bader_charges_e": {"Pd50": 0.06, "Pd54": -0.02, "Pd55": 0.06}, "moments_muB": {"cell": 25.59, "Pd50": 0.35, "Pd54": 0.39, "Pd55": 0.35}, "work_function_eV": 5.27, "cell's_moment_by_method_muB": {"r²SCAN+rVV10": 25.6, "rev-vdW-DF2": 0.0, "RPBE": 0.0}, "dipole_e_Å": 0.0}, {"state": "the leaving gas", "is": "a molecule of PdBr₂", "lengths_Å": {"Pd65–Br68": 2.31}, "bonded_neighbours_Å": {"Pd65": "Br68 2.31, Br66 2.31", "Br68": "Pd65 2.31"}, "bader_charges_e": {"Pd65": 0.51, "Br68": -0.25}, "moments_muB": {"molecule": 2.0, "Pd65": 1.04, "Br66": 0.48, "Br68": 0.48}, "homo_lumo_gap_eV": {"r²SCAN+rVV10": 0.78}}]}, "structures": {"about": "Positions in Å of the reacting groups and the atoms that hold them, with the vacuum along +z. The minima and saddles are r²SCAN+rVV10's. The slab is periodic in its plane, so two bonded atoms may be printed a cell apart.", "the path's start": "Pd49 0.02 6.35 12.73; Pd50 -1.36 8.72 12.75; Pd52 1.38 3.96 12.66; Pd53 2.78 6.38 12.67; Pd54 1.40 8.69 12.78; Pd55 0.01 11.13 12.76; Pd56 4.12 4.00 12.83; Pd65 1.54 5.50 14.74; Br66 3.60 4.27 15.27; Br68 0.03 9.49 14.79", "the saddle": "Pd49 0.01 6.37 12.72; Pd50 -1.37 8.75 12.74; Pd52 1.38 3.97 12.68; Pd53 2.78 6.39 12.66; Pd54 1.41 8.72 12.76; Pd55 0.01 11.12 12.75; Pd56 4.12 4.00 12.83; Pd65 1.52 5.56 14.75; Br66 3.57 4.28 15.26; Br68 0.05 8.96 14.85", "the path's end": "Pd49 -0.01 6.33 12.70; Pd50 -1.37 8.76 12.74; Pd52 1.39 3.98 12.74; Pd53 2.79 6.40 12.66; Pd54 1.40 8.74 12.76; Pd55 0.01 11.12 12.71; Pd56 4.12 3.99 12.80; Pd65 1.64 5.78 14.89; Br66 3.42 4.14 15.19; Br68 0.19 7.81 14.89"}, "notes_on_the_results": {"doubts": ["r²SCAN+rVV10 makes this slab magnetic, which is probably an artefact of the functional, and an adsorbate that quenches its moments pays for that."]}, "run_times": ["search for an adatom's site with the learned potential PET-MAD and D3(BJ), 2 runs (70 atoms): 738 to 743 s each on 16 vCPUs (AMD EPYC).", "r²SCAN+rVV10 relaxation, with the learned potential PET-MAD choosing the steps, 10 runs (67 to 70 atoms): 401 to 1,467 s each on 16 vCPUs (AMD EPYC, AMD EPYC 9755, Intel Xeon, Intel Xeon 6975P-C).", "r²SCAN+rVV10 single point, with a search for lower electronic states, 13 runs (67 to 70 atoms): 273 to 838 s each on 16 vCPUs (AMD EPYC, Intel Xeon, Intel Xeon 6975P-C).", "r²SCAN+rVV10 relaxations of a molecule in the DFT code, from several shapes and spins (3 atoms): 859 s on 8 vCPUs (AMD EPYC 9755).", "starts for a second search with the learned potential PET-MAD and D3(BJ), 2 runs (70 atoms): 289 to 296 s each on 8 vCPUs (AMD EPYC).", "searches for saddles and their ends with a learned potential, and not DFT, 2 runs (70 atoms): 5 to 22 s each on one shared H100.", "single points on a second search's paths with the learned potential PET-MAD and D3(BJ), 2 runs (70 atoms): 34 to 45 s each on 4 vCPUs (Intel Xeon).", "search for the step's paths with the learned potential PET-MAD and D3(BJ), 2 runs (70 atoms): 1,549 to 2,081 s each on 16 vCPUs (AMD EPYC, Intel Xeon).", "r²SCAN+rVV10 search for saddles and their ends in the DFT code, with the learned potential PET-MAD choosing the steps (70 atoms): 3,472 s on 16 vCPUs (AMD EPYC).", "relaxations with the learned potential PET-MAD and D3(BJ) (67 atoms): 351 s on 8 vCPUs (AMD EPYC).", "r²SCAN+rVV10 relaxation of a molecule in the DFT code, with the learned potential PET-MAD choosing the steps, 2 runs (3 atoms): 54 to 163 s each on 8 vCPUs (Intel Xeon).", "r²SCAN+rVV10 single point of a molecule in the DFT code, with a search for lower electronic states, 2 runs (3 atoms): 64 to 71 s each on 8 vCPUs (Intel Xeon).", "rev-vdW-DF2 single point of a molecule in the DFT code, with a search for lower electronic states (3 atoms): 21 s on 8 vCPUs (AMD EPYC).", "RPBE single point of a molecule in the DFT code, with a search for lower electronic states (3 atoms): 11 s on 8 vCPUs (AMD EPYC).", "rev-vdW-DF2 single point, with a search for lower electronic states, 2 runs (70 atoms): 277 to 368 s each on 16 vCPUs (AMD EPYC, AMD EPYC 9755).", "RPBE single point, with a search for lower electronic states, 2 runs (70 atoms): 202 to 533 s each on 16 vCPUs (AMD EPYC, Intel Xeon).", "rev-vdW-DF2 single points on 3 structures in the DFT code, with a search for lower electronic states (70 atoms): 919 s on 16 vCPUs (Intel Xeon 6975P-C).", "RPBE single points on 3 structures in the DFT code, with a search for lower electronic states (70 atoms): 649 s on 16 vCPUs (AMD EPYC).", "r²SCAN+rVV10 force constants by finite differences in the DFT code, 4 runs (67 to 70 atoms): 2,029 to 6,878 s each on 16 vCPUs (AMD EPYC, Intel Xeon).", "r²SCAN+rVV10 force constants by finite differences in the DFT code (3 atoms): 71 s on 8 vCPUs (AMD EPYC)."]}